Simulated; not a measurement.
{"formula": "Y2Fe2RhIr2B4", "space_group": "Fmmm", "property": "orbital make-up of the electronic states", "method": {"name": "r²SCAN, with Löwdin's projections of the states", "program": "our DFT code", "known_error": "In our tests on 61 crystals, our DFT code and VASP agreed within 0.05 eV on a centre and 1 point on a share nine times in ten, but another choice of orbitals often changes a share by 10 to 60% of itself, and typically moves a centre by 0.1 eV, or by 0.3 for an early metal's d and 0.7 for a metal's p."}, "notes": ["Our DFT code projects the states on free atoms' orbitals, made orthogonal by Löwdin's method, and our own script averages over energy, so counts and shares are approximate.", "A shell's centre is the mean energy of the middle 80% of its filled states, over all its element's atoms, and its marks are the means around their 10% and 90% points. Its count includes its share of the bonds, so a formally empty shell has one too.", "Energies are from the Fermi level, and states are counted down to −12 eV, or −17 for Y 4d and B 2p. A shell may have gaps between its marks, so its centre is a mean and needn't be a level. Weight in a distant band can pull a mark far out, and the centre too.", "Densities of states are of both spins, and are converged to about 5%, except beside narrow peaks and in dips. Those at the Fermi level are averaged over about 0.1 eV, so beside a steep edge they take in its tail.", "The rest of the states lies in shells that aren't named, such as most elements' outer s, or in no orbital, as between the atoms. Most metals' empty p shells aren't projected on, so their neighbours' counts and shares take in part of that weight.", "The d shell of Y is wide enough to take in part of the neighbours' states, so its weight in the filled states and at the Fermi level can be too high.", "These states are calculated without spin–orbit coupling, which would split Ir 5d.", "The remaining notes are on the crystal's structure and ground state.", "r²SCAN puts the magnetic metals Cr, Fe and Co too low in energy beside many of their compounds, so one that has been made can seem unstable, most of all where that element is among its competing phases.", "r²SCAN can give a metal moments that are too large, or that the real one lacks, and can choose the wrong order."], "caution": "The crystal's structure or ground state is in some doubt; see the notes after the results.", "values": {"filled_shells": {"Y 4d": {"electrons_per_atom": 2.0, "centre_eV": -2.95, "lower_mark_eV": -7.6, "upper_mark_eV": -0.4}, "Fe 3d": {"electrons_per_atom": 6.7, "centre_eV": -2.75, "lower_mark_eV": -5.0, "upper_mark_eV": -0.9}, "Rh 4d": {"electrons_per_atom": 8.2, "centre_eV": -3.39, "lower_mark_eV": -6.0, "upper_mark_eV": -1.4}, "Ir 5d": {"electrons_per_atom": 7.8, "centre_eV": -4.33, "lower_mark_eV": -7.5, "upper_mark_eV": -1.7}, "B 2p": {"electrons_per_atom": 2.6, "centre_eV": -4.28, "lower_mark_eV": -6.9, "upper_mark_eV": -1.3}}, "states_at_the_fermi_level_per_eV_per_atom": 0.38, "mean_states_per_eV_per_atom_in_ranges_from_the_fermi_level": {"−1.5 to 0 eV": 0.47, "−0.3 to 0 eV": 0.43, "0 to 0.3 eV": 0.37, "0 to 1.5 eV": 0.52}, "shares_at_the_fermi_level_percent": {"Y 4d": 30, "Fe 3d": 21, "B 2p": 17, "Ir 5d": 11, "Rh 4d": 11, "the rest": 10}, "states_at_the_fermi_level_per_eV_per_atom_of_its_element": {"Y 4d": 0.63, "Fe 3d": 0.43, "Rh 4d": 0.45, "Ir 5d": 0.24, "B 2p": 0.17}}, "structure": {"cell": {"a": 5.334, "b": 9.79, "c": 11.299}, "sites": [["Y", "8i", 0, 0, 0.3566], ["Fe", "8e", 0.25, 0.25, 0], ["Rh", "4a", 0, 0, 0], ["Ir", "8f", 0.25, 0.25, 0.25], ["B", "16m", 0, 0.1617, 0.1273]], "relaxed_in": "r²SCAN", "starting_structure": "a calculated one from the Open Quantum Materials Database"}, "ground_state": {"method": "r²SCAN", "program": "our DFT code", "energy_above_hull_meV_per_atom": 65, "magnetic_order": "antiferromagnetic", "kind_of_order_is_decided_in_this_method": false}, "notes_on_the_results": {"notes": ["Within 1.5 eV of the Fermi level the density of states, per eV and atom and averaged over about 0.1 eV, is highest (0.66) at +0.90 eV. Within 1.5 eV of the Fermi level it is lowest (0.30) at −0.45 eV.", "The remaining notes are on the crystal's structure and ground state.", "The magnetic order is undecided, since the lowest states are too close to rank with confidence."]}, "run_times": {"this_property": ["Our DFT code, r²SCAN single point with density of states (22 atoms, 256 k-points, 1,372-point k-mesh for the density of states, spin-polarised): 1.9 min on 16 vCPUs (AMD EPYC)."]}}